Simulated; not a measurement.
{"formula": "ZnGaSn2", "space_group": "R3m", "property": "optical response and colour of a metal", "method": {"name": "r²SCAN", "program": "dft", "known_error": "In our tests on 21 metals, its reflectance near 633 nm missed the measured one by 4 percentage points in the median, but by 19 to 28 in copper, TiN and AuAl₂, and in an earlier test by 38 in VN."}, "notes": ["The spectrum is that of independent particles, without local fields or spin–orbit coupling. The free electrons' damping isn't calculated, but taken as 0.1 eV. The transitions between bands are smeared by 0.1 eV, and their lifetimes, which would smooth peaks and dips, are left out.", "A reflectance is a flat surface's at normal incidence, and the colour is that of its mirror reflection in daylight. They and ε are means over polarisations. The film is free-standing and has that mean ε, and the sunlight is AM1.5G. The sphere is far smaller than the wavelength, and a value for a range is a mean over photon energy. The dip is the lowest clear local minimum from 390 to 750 nm, and its place is only rough.", "The lowest plasmon is taken as the first energy at which ε₁ rises through zero with an ε₂ under 2, or under 5 if that zero is sharp. The strongest peak of energy loss can lie far higher. Over 8 eV ε₁ often grazes zero, so the plasmon can be many eV wide, and another zero could have counted. Its energy hasn't been tested against measurement.", "The remaining notes are on the crystal's structure and ground state.", "r²SCAN puts grey tin, the reference for Sn, about 0.1 eV per atom too far below white tin, the metal (against the real difference in Mehl et al., arXiv:2010.07168). So a metal's formation energy can be about 0.1 eV too high for each Sn atom, as our fit to measured intermetallics also finds, with a wide scatter. That changes its energy above the hull only where elemental Sn is a competing phase."], "values": {"unscreened_plasma_energy_of_free_electrons_eV": 6.82, "least_unscreened_plasma_energy_over_polarisations_eV": 6.49, "polarisation_of_plasmon_and_onset": "along c", "lowest_plasmon_eV": 13.05, "interband_onset_eV": null, "reflectance_percent": {"450 nm": 72, "550 nm": 69, "633 nm": 75, "650 nm": 76}, "permittivity_at_633_nm": {"ε1": -25, "ε2": 21}, "dip_in_reflectance": {"wavelength_nm": 520, "reflectance_percent": 67}, "interband_ε2": {"0.5 eV": 68, "0.75 eV": 107, "1 eV": 109, "1.25 eV": 65, "1.5 eV": 34, "2 eV": 19, "3 eV": 17, "5 eV": 3.3}, "plasmonic_quality_−ε1/ε2_at_633_nm": 1.2, "colour_CIELAB": {"L*": 87, "a*": 5, "b*": -2, "C*": 5}, "sunlight_absorbed_by_an_opaque_piece_percent": 22, "daylight_through_a_10_nm_film_percent": 18, "width_of_hyperbolic_range_eV": 0.0, "absorption_of_a_small_sphere_in_water_um2_per_um3": {"400 to 700 nm": 8.6, "700 to 1350 nm": 2.0}, "mean_interband_ε2_from_800_to_2500_nm": 83}, "structure": {"cell": {"a": 4.297, "c": 17.61}, "sites": [["Zn", "3a", 0, 0, 0], ["Ga", "3a", 0, 0, 0.1593], ["Sn", "3a", 0, 0, 0.4105], ["Sn", "3a", 0, 0, 0.5852]], "relaxed_in": "r²SCAN", "starting_structure": "a calculated one from the Alexandria database"}, "ground_state": {"method": "r²SCAN", "program": "dft", "energy_above_hull_meV_per_atom": 150, "magnetic_order": "none"}, "notes_on_the_results": {"notes": ["The free electrons' plasma energy is 6.82 eV (6.5 across c and 7.5 along c). The plasmon is given for light polarised along c, where the crystal conducts best. That polarisation's ε₁ first rises through zero at 0.56 eV, but with an ε₂ of 124 that is too damped to count as a plasmon. The lowest zero that is sharp, or has little loss, is the plasmon at 13.05 eV.", "Up to 8 eV, the mean ε₂ of the transitions between bands has a local peak of 120 at 0.9 eV. For light polarised along c, the ε₂ of the transitions between bands is already over 1 at 0.3 eV, the lowest energy that is looked at, so no onset is given. A clear window, in which it stays under 1 just above the plasmon, is looked for only where the plasmon lies under 5 eV.", "At 633 nm, by axis, ε is −13 + 20i across c and −48 + 23i along c. Depending on the polarisation, it reflects 69% across c and 89% along c, a contrast of 20 points.", "Between 0.5 and 5 eV, a small sphere of it in water absorbs with its most prominent peak at 2.28 eV, where its cross-section for each volume is 9.7 μm² per μm³ and ε is −4.6 + 19i for the polarisation that absorbs most. By 5 eV that cross-section has risen further, to 68. The sphere's plasmon needs ε₁ near −3.5 and a small ε₂.", "From 0.56 eV to 0.85 eV, ε₁ is negative for one polarisation and positive for another. But to count as hyperbolic it has to be larger in size than ε₂ in both, and no such range is 0.05 eV wide. Within that stretch it comes nearest at 0.69 eV, where ε is −42 + 91i across c and 28 + 163i along c."]}, "run_times": {"this_property": ["r²SCAN single point with independent-particle optics (4 atoms, 700 k-points, 175-point k-mesh for the optics, 55 bands, k·p interpolation between the k-points): 1.9 min on 4 vCPUs (Intel Xeon)."]}}